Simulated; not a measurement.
{"film": "amorphous Si₃N₄", "gas": "HF", "bond": "Si–N", "reaction": "Si–N + HF → Si–F + H–N", "method": "Plane-wave PAW DFT in VASP 6.6.1, at Γ, in fixed periodic cells with one molecule and no spin. The learned potential PET-MAD, with D3(BJ), proposed paths from each bond's roomiest sides, chose the bonds that DFT repeats, and chose the optimiser's steps. r²SCAN+rVV10 converged every minimum and saddle on its own forces at 400 eV, and relaxed down both sides of each saddle. Vibrations, and the energies that an outcome or a doubt quotes, are also at those settings. The other energies are single points at those structures, at 600 eV and with harder PAW datasets for most non-metals, in r²SCAN+rVV10, r²SCAN, rev-vdW-DF2 and PBE0-D3(BJ), of which the last three may prefer other structures. The top and the products were also tried as a triplet and with opposed spins, in r²SCAN+rVV10.", "cells": "The film is modelled by 6 periodic cells, with no surface, which were chosen from 32 for a low energy, a wide gap and few dangling bonds. First learned NEP potentials quenched them from the melt at a median of about 20 K/ps and a chosen density, with springs against gas molecules, and the learned PET-MAD-S 1.6 annealed those. r²SCAN, in an earlier build of our DFT code, then aged each by keeping whichever of over 100 local disturbances lowered it, and r²SCAN+rVV10 relaxed it to zero stress. This record uses 3 of them, with their atoms relaxed again in VASP.", "atoms_in_a_cell": {"N": 64, "Si": 48}, "check_against_measurements": "These reactions missed our check against the literature, which is thin, and covers only H₂O and H₂ at Si–O, Ge–O, Si–Si and Si–N. With zero-point energies, r²SCAN+rVV10's lowest energies of reaction were 0.5 to 1.6 eV under four measured enthalpies, in silica, a sodium silicate and amorphous silicon, with one sign right. That mean error of 1.1 eV, or 530% of their size, misses both our first mark of 35% and the looser 0.3 eV that replaced it. Looking afterwards, we found each measured value between our lowest and typical ones, so these quickly made cells' most strained bonds are probably weaker than those that such measurements see. Only two of three measured orders were right, as H₂ came out harder to free from silicon than from its nitride. Two barriers met their mark of 25% on average, which says little: H₂'s release from silicon was 36% too high, and SiO₂'s typical barrier for H₂O matched a value that a model only extrapolates from the growth of cracks.", "known_errors": "In 14 such reactions of small molecules, all four functionals put the top too low against CCSD(T), by 0.16 to 0.23 eV on average (12 to 18%). So their agreement doesn't bound the error, and a rate may be 10³ to 10⁴ times too high at 25 °C, though tunnelling would raise the true one. Their energies of reaction were 0.03 to 0.05 eV off (4 to 8%). At 26 bonds in films, none of them a sulphide or selenide, our second DFT code agreed in r²SCAN+rVV10 to about 0.01 eV (1 to 2%). So did a 2×2×2 mesh, but for In₂O₃ and silicon's Si–Si, where it was 0.05 to 0.08 eV higher (3 to 13%). The search can miss the molecule's lowest pose near a bond, which leaves a barrier too low. The rest is by the learned potential. In a cell twice as wide, tops moved by 0.05 eV on average (3%) and products by 0.08 eV (13%), mostly down. The choice of random bonds leaves a typical value unsure by about 0.2 eV (11% of a top, and 27% of an energy of reaction), and a lowest value depends on these cells' few most strained bonds. In eight cases of silicon's compounds with no metal, a search with twice the effort moved no lowest or median top or energy of reaction by over 0.07 eV (7% of their mean size).", "definitions": "The molecule H–Y splits across one of the film's bonds M–X, to give M–Y and X–H. Here M is Si, X is N, and Y is the molecule's F. Energies over the free gas include the strain of making room in a cell of fixed volume, which a surface would spare, and which can outweigh the bonds' own energies in a dense film or for a large molecule. The molecule reacts alone, inside the film. A second molecule, a surface, a charge or a radical can lower the barrier greatly. Other reactions, as where H goes to an atom that isn't bonded to M, weren't searched, and may be easier or end lower. These products too may lie lower once they have moved further apart. The top is the path's highest saddle, and the barrier counts from the lowest minimum found before it, which is usually the intact molecule near the bond or bound to M. Its way through the film to that minimum isn't included, and may be the slower step. The potential also proposed other forms of the molecule and of the products near the path's two ends, and the ways between those and the path weren't followed. The energy of reaction is that of the products' lowest form found. Where the film relaxed lower once the gas was taken away, energies count from that. Rates are for one bond, by harmonic transition-state theory, with no tunnelling or back reaction. Only the molecule, M, X and X's own H vibrate, none more softly than 60 cm⁻¹. A prefactor goes with the barrier as given, and so holds the zero-point term. The rate at 1 bar is the rate once there times the chance that a molecule is there, in equilibrium with an ideal gas, and free energies have each gas at 1 bar. The film needn't last at these temperatures.", "search": "The cells have 581 such bonds. The potential searched 24 at random, and 24 more whose tops or products were their cell's lowest in a quicker look at the rest. At the random ones it found the molecule splitting at another bond first at 12, products that didn't last at 6, a saddle at 2, the molecule falling apart once it was put there at 2, no path at 1 and other bonds reacting too or instead at 1. Those counts aren't DFT's.", "summary_eV": {"the lowest top over the free gas": {"r²SCAN+rVV10": -0.34, "r²SCAN": -0.13, "rev-vdW-DF2": -0.23, "PBE0-D3(BJ)": -0.21, "note": "Of the 7 bonds studied, the molecule splits at another bond first at 5. By the potential, the molecule splits at another bond first at 12 of 24 random bonds, so it may have easier ways to react. M and X stay bonded."}, "the barrier at the bond with the lowest top": {"r²SCAN+rVV10": 0.3, "r²SCAN": 0.3, "rev-vdW-DF2": 0.28, "PBE0-D3(BJ)": 0.31, "note": "Of the 7 bonds studied, the molecule splits at another bond first at 5. By the potential, the molecule splits at another bond first at 12 of 24 random bonds, so it may have easier ways to react. M and X stay bonded."}, "the lowest energy of reaction": {"r²SCAN+rVV10": -2.05, "r²SCAN": -1.86, "rev-vdW-DF2": -1.76, "PBE0-D3(BJ)": -1.94, "note": "M and X stay bonded."}, "a typical top over the free gas": {"note": "Of the 3 typical bonds studied, the molecule splits at another bond first at 3."}, "a typical barrier": {"note": "Of the 3 typical bonds studied, the molecule splits at another bond first at 3."}, "a typical energy of reaction": {"r²SCAN+rVV10": 0.01, "r²SCAN": 0.22, "rev-vdW-DF2": 0.17, "PBE0-D3(BJ)": 0.09, "note": "It's over 3 bonds. The potential found a path of this reaction's own at only 4 of 24 random bonds. M and X stay bonded at 3 of them."}}, "methods_agree_on": {"the sign of the lowest energy of reaction": true, "the sign of a typical energy of reaction": true, "the order of the bonds' tops": true, "the order of their energies of reaction": true}, "bonds": [{"cell": 1, "atoms_M_and_X": [97, 50], "chosen_for": "a low top", "outcome": "The path has one saddle. M and X stay bonded in the products.", "over_the_free_gas_and_the_bare_film_eV": {"before the top": {"r²SCAN+rVV10": -0.64, "r²SCAN": -0.42, "rev-vdW-DF2": -0.51, "PBE0-D3(BJ)": -0.52}, "top": {"r²SCAN+rVV10": -0.34, "r²SCAN": -0.13, "rev-vdW-DF2": -0.23, "PBE0-D3(BJ)": -0.21}, "products": {"r²SCAN+rVV10": -1.75, "r²SCAN": -1.53, "rev-vdW-DF2": -1.56, "PBE0-D3(BJ)": -1.58}}, "barrier_eV": {"r²SCAN+rVV10": 0.3, "r²SCAN": 0.3, "rev-vdW-DF2": 0.28, "PBE0-D3(BJ)": 0.31}, "r²SCAN+rVV10": {"zero-point_energies_to_add_eV": {"before the top": 0.06, "top": -0.02, "products": 0.13}, "top's_imaginary_wavenumber_with_the_rest_of_the_film_held_per_cm": 823, "bare_film": {"M's_neighbours_Å": "N 1.66, N 1.72, N 1.78, N 1.86", "X's_neighbours_Å": "Si 1.66, Si 1.71, Si 1.76", "angles_at_X_from_M_degrees": [113, 121], "distances_Å": {"M–X": 1.66}, "Bader_charges": {"M": 3.05, "X": -2.33}, "gap_at_Γ_eV": {"r²SCAN+rVV10": 3.42, "PBE0-D3(BJ)": 5.17}}, "before the top": {"distances_Å": {"M–X": 1.66, "M–Y": 2.31, "Y–H": 0.98, "X–H": 2.41}, "Bader_charges": {"M": 3.06, "X": -2.33, "Y": -0.83, "H": 0.76}, "Y's_neighbours_Å": "H 0.98", "gap_at_Γ_eV": {"r²SCAN+rVV10": 3.52, "PBE0-D3(BJ)": 5.26}}, "top": {"distances_Å": {"M–X": 1.71, "M–Y": 1.94, "Y–H": 1.08, "X–H": 1.49}, "Bader_charges": {"M": 3.09, "X": -2.28, "Y": -0.82, "H": 0.68}, "gap_at_Γ_eV": {"r²SCAN+rVV10": 3.57, "PBE0-D3(BJ)": 5.31}}, "products": {"distances_Å": {"M–X": 1.77, "M–Y": 1.62, "Y–H": 2.19, "X–H": 1.04}, "Bader_charges": {"M": 3.1, "X": -2.08, "Y": -0.87, "H": 0.48}, "Y's_neighbours_Å": "Si 1.62", "gap_at_Γ_eV": {"r²SCAN+rVV10": 3.55, "PBE0-D3(BJ)": 5.28}}, "atoms_about_M_at_the_top_Å": "Si(M) 0.00 0.00 0.00; N(X) 1.11 0.73 -1.08; N 0.05 0.96 1.44; N -0.92 -1.47 -0.41; F(Y) 1.59 -1.08 0.28; N -1.64 1.02 -0.32; H(H) 1.92 -0.33 -0.43; Si -2.32 -0.57 -0.07; Si -1.50 1.85 1.38; Si 0.78 0.41 -2.81; N -2.32 -0.68 1.69; Si 1.33 2.43 -1.28; N -0.74 -0.13 -2.99; N -0.20 3.25 -1.08; N 3.02 0.88 1.51; N 2.10 -0.69 -2.99; N 0.84 -3.62 -0.97; N 1.18 2.32 -3.04; Si 3.77 1.61 0.14; N 2.85 2.89 -0.70; N 4.06 0.34 -1.03; Si 3.69 -0.12 -2.68", "rates": {"25 °C": {"log10_prefactor_per_s": 13.6, "log10_rate_once_there_per_s": 8.4, "log10_rate_at_1_bar_per_s": 8.4, "its_range_over_the_methods": [7.9, 8.7], "free_energy_of_reaction_eV": -1.19}, "400 °C": {"log10_prefactor_per_s": 12.9, "log10_rate_once_there_per_s": 10.6, "log10_rate_at_1_bar_per_s": 8.1, "its_range_over_the_methods": [6.5, 8.1], "free_energy_of_reaction_eV": -0.6}, "900 °C": {"log10_prefactor_per_s": 12.7, "log10_rate_once_there_per_s": 11.4, "log10_rate_at_1_bar_per_s": 7.1, "its_range_over_the_methods": [6.2, 7.1], "free_energy_of_reaction_eV": 0.18}}}}, {"cell": 1, "atoms_M_and_X": [111, 38], "chosen_for": "being typical", "outcome": "By the potential, the molecule splits at another bond first, so only these products are given, as DFT relaxed them from the potential's. M and X stay bonded in the products.", "over_the_free_gas_and_the_bare_film_eV": {"products": {"r²SCAN+rVV10": -0.17, "r²SCAN": 0.03, "rev-vdW-DF2": 0.02, "PBE0-D3(BJ)": -0.1}}, "r²SCAN+rVV10": {"zero-point_energies_to_add_eV": {"products": 0.13}, "bare_film": {"M's_neighbours_Å": "N 1.71, N 1.73, N 1.75, N 1.75", "X's_neighbours_Å": "Si 1.71, Si 1.75, Si 1.78", "angles_at_X_from_M_degrees": [113, 123], "distances_Å": {"M–X": 1.75}, "Bader_charges": {"M": 3.08, "X": -2.32}, "gap_at_Γ_eV": {"r²SCAN+rVV10": 3.42, "PBE0-D3(BJ)": 5.17}}, "products": {"distances_Å": {"M–X": 1.92, "M–Y": 1.79, "Y–H": 2.4, "X–H": 1.04}, "Bader_charges": {"M": 3.12, "X": -2.03, "Y": -0.91, "H": 0.46}, "Y's_neighbours_Å": "Si 1.79, Si 2.01", "other_bonds_changed": {"made": {"Si–F(Y)": 1}}, "gap_at_Γ_eV": {"r²SCAN+rVV10": 3.36, "PBE0-D3(BJ)": 5.13}}, "atoms_about_M_in_the_products_Å": "Si(M) 0.00 0.00 0.00; N -1.26 -0.83 0.82; N -0.08 1.58 -0.72; F(Y) -0.89 -0.65 -1.41; N 0.85 0.70 1.42; N(X) 1.47 -0.79 -0.94; H(H) 1.17 -1.78 -0.89; Si 0.81 2.19 0.56; Si -1.94 -1.99 -0.33; Si -0.16 1.96 -2.36; Si 1.48 -0.57 -2.72; Si 3.10 -0.94 0.01; N -0.72 -3.22 -0.54; N 1.08 1.06 -3.17; N 3.41 0.48 0.89; N 2.58 -2.43 0.66; N -1.57 1.31 -3.09; N 0.21 -1.29 -3.67; N -2.53 -2.36 -2.01; Si -1.09 -0.08 -4.11; N 2.99 -1.27 -3.16; Si 2.95 -3.96 -0.05", "rates": {"25 °C": {"free_energy_of_reaction_eV": 0.39}, "400 °C": {"free_energy_of_reaction_eV": 1.01}, "900 °C": {"free_energy_of_reaction_eV": 1.81}}}}, {"cell": 2, "atoms_M_and_X": [82, 32], "chosen_for": "being typical", "outcome": "By the potential, the molecule splits at another bond first, so only these products are given, as DFT relaxed them from the potential's. M and X stay bonded in the products.", "over_the_free_gas_and_the_bare_film_eV": {"products": {"r²SCAN+rVV10": 0.03, "r²SCAN": 0.23, "rev-vdW-DF2": 0.18, "PBE0-D3(BJ)": 0.08}}, "r²SCAN+rVV10": {"zero-point_energies_to_add_eV": {"products": 0.13}, "bare_film": {"M's_neighbours_Å": "N 1.74, N 1.74, N 1.80, N 1.84", "X's_neighbours_Å": "Si 1.66, Si 1.74, Si 1.79", "angles_at_X_from_M_degrees": [93, 145], "distances_Å": {"M–X": 1.74}, "Bader_charges": {"M": 3.04, "X": -2.31}, "gap_at_Γ_eV": {"r²SCAN+rVV10": 3.53, "PBE0-D3(BJ)": 5.2}}, "products": {"distances_Å": {"M–X": 1.87, "M–Y": 1.76, "Y–H": 2.66, "X–H": 1.04}, "Bader_charges": {"M": 3.09, "X": -2.03, "Y": -0.9, "H": 0.46}, "Y's_neighbours_Å": "Si 1.76", "gap_at_Γ_eV": {"r²SCAN+rVV10": 3.62, "PBE0-D3(BJ)": 5.31}}, "atoms_about_M_in_the_products_Å": "Si(M) 0.00 0.00 0.00; F(Y) -0.47 0.96 1.40; N 1.63 0.08 0.69; N -1.35 1.08 -0.68; N(X) -0.80 -1.54 0.69; N 0.30 -1.14 -1.48; H(H) -1.77 -1.30 0.93; Si -0.96 -2.31 -1.07; Si 1.63 0.91 2.21; Si -2.45 0.08 -1.60; N 1.50 1.93 -1.65; Si -1.58 2.85 -0.25; N -2.59 -1.67 -1.21; N 0.62 -0.03 3.26; N 1.56 2.50 1.63; Si -0.42 -2.72 1.94; Si -0.83 0.85 3.58; N -2.31 0.18 2.99; N -0.62 2.61 3.39; N -1.75 -2.82 3.05; N -0.90 -4.25 1.21; Si -2.73 -1.48 3.35; N -3.90 -1.40 2.11", "rates": {"25 °C": {"free_energy_of_reaction_eV": 0.59}, "400 °C": {"free_energy_of_reaction_eV": 1.2}, "900 °C": {"free_energy_of_reaction_eV": 2.0}}}}, {"cell": 3, "atoms_M_and_X": [82, 48], "chosen_for": "being typical", "outcome": "By the potential, the molecule splits at another bond first, so only these products are given, as DFT relaxed them from the potential's. M and X stay bonded in the products.", "over_the_free_gas_and_the_bare_film_eV": {"products": {"r²SCAN+rVV10": 0.18, "r²SCAN": 0.4, "rev-vdW-DF2": 0.31, "PBE0-D3(BJ)": 0.29}}, "r²SCAN+rVV10": {"zero-point_energies_to_add_eV": {"products": 0.15}, "bare_film": {"M's_neighbours_Å": "N 1.70, N 1.72, N 1.73, N 1.74", "X's_neighbours_Å": "Si 1.74, Si 1.76, Si 1.79", "angles_at_X_from_M_degrees": [109, 130], "distances_Å": {"M–X": 1.74}, "Bader_charges": {"M": 3.1, "X": -2.32}, "gap_at_Γ_eV": {"r²SCAN+rVV10": 3.24, "PBE0-D3(BJ)": 4.89}}, "products": {"distances_Å": {"M–X": 1.9, "M–Y": 1.73, "Y–H": 1.89, "X–H": 1.03}, "Bader_charges": {"M": 3.13, "X": -2.0, "Y": -0.88, "H": 0.44}, "Y's_neighbours_Å": "Si 1.73", "gap_at_Γ_eV": {"r²SCAN+rVV10": 3.29, "PBE0-D3(BJ)": 4.94}}, "atoms_about_M_in_the_products_Å": "Si(M) 0.00 0.00 0.00; F(Y) 1.17 1.06 -0.70; N 0.07 -1.05 -1.38; N -1.35 0.96 -0.54; N -0.94 -0.99 1.22; N(X) 1.28 0.23 1.38; H(H) 2.11 0.51 0.85; Si 0.79 -2.47 -0.87; Si -0.94 1.92 -1.83; Si -2.57 -0.88 0.80; Si -2.01 1.87 0.74; Si 0.84 1.92 1.97; N -0.63 2.50 1.39; N 2.38 -2.03 -0.54; N 0.10 1.23 -2.97; Si 2.06 -0.77 2.69; N -0.26 3.30 -1.18; N 1.83 3.04 1.05; Si 0.29 3.70 0.41; N 0.87 -1.78 3.38; N 3.15 0.41 -2.46; N 3.17 -1.93 2.10; N 2.82 0.65 3.31; Si 3.50 3.13 0.57; N 4.52 1.92 1.36", "rates": {"25 °C": {"free_energy_of_reaction_eV": 0.76}, "400 °C": {"free_energy_of_reaction_eV": 1.37}, "900 °C": {"free_energy_of_reaction_eV": 2.16}}}}, {"cell": 3, "atoms_M_and_X": [103, 22], "chosen_for": "a low top", "outcome": "By DFT, the molecule splits at another bond first, so only these products are given, as DFT relaxed them from the potential's. M and X stay bonded in the products.", "over_the_free_gas_and_the_bare_film_eV": {"products": {"r²SCAN+rVV10": -1.12, "r²SCAN": -0.92, "rev-vdW-DF2": -0.91, "PBE0-D3(BJ)": -1.01}}, "r²SCAN+rVV10": {"zero-point_energies_to_add_eV": {"products": 0.14}, "bare_film": {"M's_neighbours_Å": "N 1.63, N 1.74, N 1.82, N 1.93", "X's_neighbours_Å": "Si 1.63, Si 1.66", "angles_at_X_from_M_degrees": [113], "distances_Å": {"M–X": 1.63}, "Bader_charges": {"M": 3.05, "X": -2.21}, "gap_at_Γ_eV": {"r²SCAN+rVV10": 3.24, "PBE0-D3(BJ)": 4.89}}, "products": {"distances_Å": {"M–X": 1.69, "M–Y": 1.7, "Y–H": 2.08, "X–H": 1.01}, "Bader_charges": {"M": 3.11, "X": -1.98, "Y": -0.88, "H": 0.45}, "Y's_neighbours_Å": "Si 1.70", "gap_at_Γ_eV": {"r²SCAN+rVV10": 3.15, "PBE0-D3(BJ)": 4.88}}, "atoms_about_M_in_the_products_Å": "Si(M) 0.00 0.00 0.00; N(X) 1.63 0.06 -0.45; F(Y) -0.33 0.67 -1.53; N -0.93 1.27 0.77; N -0.73 -1.66 -0.64; N 0.76 -0.59 1.85; H(H) 1.74 0.51 -1.35; Si -0.01 2.74 1.14; Si 2.72 -1.22 -0.20; Si -1.87 -1.35 -2.18; N 1.86 -2.69 0.34; Si 2.32 -0.14 2.38; N -2.69 0.00 -2.27; N 3.61 -0.63 1.20; N 3.24 -1.40 -1.88; N 1.36 -0.77 -3.95; N -0.79 1.04 -4.07; N 3.04 2.62 -1.69", "rates": {"25 °C": {"free_energy_of_reaction_eV": -0.56}, "400 °C": {"free_energy_of_reaction_eV": 0.03}, "900 °C": {"free_energy_of_reaction_eV": 0.8}}}}, {"cell": 3, "atoms_M_and_X": [111, 22], "chosen_for": "low products", "outcome": "By the potential, the molecule splits at another bond first, so only these products are given, as DFT relaxed them from the potential's. M and X stay bonded in the products.", "over_the_free_gas_and_the_bare_film_eV": {"products": {"r²SCAN+rVV10": -2.05, "r²SCAN": -1.86, "rev-vdW-DF2": -1.76, "PBE0-D3(BJ)": -1.94}}, "r²SCAN+rVV10": {"zero-point_energies_to_add_eV": {"products": 0.11}, "bare_film": {"M's_neighbours_Å": "N 1.66, N 1.78, N 1.79, N 1.87", "X's_neighbours_Å": "Si 1.63, Si 1.66", "angles_at_X_from_M_degrees": [113], "distances_Å": {"M–X": 1.66}, "Bader_charges": {"M": 3.06, "X": -2.21}, "gap_at_Γ_eV": {"r²SCAN+rVV10": 3.24, "PBE0-D3(BJ)": 4.89}}, "products": {"distances_Å": {"M–X": 1.87, "M–Y": 1.7, "Y–H": 3.93, "X–H": 1.01}, "Bader_charges": {"M": 3.14, "X": -1.95, "Y": -0.88, "H": 0.43}, "Y's_neighbours_Å": "Si 1.70", "gap_at_Γ_eV": {"r²SCAN+rVV10": 3.46, "PBE0-D3(BJ)": 5.17}}, "atoms_about_M_in_the_products_Å": "Si(M) 0.00 0.00 0.00; F(Y) 1.56 -0.68 -0.02; N 0.59 0.82 1.50; N 0.19 0.03 -1.82; N -1.06 -1.39 0.59; N(X) -1.39 1.22 -0.26; H(H) -1.33 1.74 -1.13; Si -2.34 -1.67 -0.51; Si -0.61 1.23 2.65; Si 2.03 1.80 1.49; Si -2.84 1.14 0.58; N -2.21 0.73 2.18; N -3.65 -0.33 -0.31; N 1.80 -2.92 1.50; N 2.80 -0.60 2.70; N -1.63 0.59 -3.76; N 2.79 -2.93 -0.98; N 0.13 3.93 -1.47; Si 3.26 -3.01 0.62; N -3.81 2.57 0.79", "rates": {"25 °C": {"free_energy_of_reaction_eV": -1.53}, "400 °C": {"free_energy_of_reaction_eV": -0.95}, "900 °C": {"free_energy_of_reaction_eV": -0.2}}}}, {"cell": 3, "atoms_M_and_X": [111, 46], "chosen_for": "a low top", "outcome": "The path has one saddle. The barrier counts from another minimum of the molecule's, which lies 0.04 eV under the path's start. With the final settings and zero-point energies next to no barrier is left, so it has no rate. M and X stay bonded in the products.", "over_the_free_gas_and_the_bare_film_eV": {"before the top": {"r²SCAN+rVV10": 0.09, "r²SCAN": 0.31, "rev-vdW-DF2": 0.25, "PBE0-D3(BJ)": 0.22}, "top": {"r²SCAN+rVV10": 0.18, "r²SCAN": 0.39, "rev-vdW-DF2": 0.3, "PBE0-D3(BJ)": 0.33}, "products": {"r²SCAN+rVV10": -0.44, "r²SCAN": -0.24, "rev-vdW-DF2": -0.19, "PBE0-D3(BJ)": -0.34}}, "barrier_eV": {"r²SCAN+rVV10": 0.08, "r²SCAN": 0.08, "rev-vdW-DF2": 0.05, "PBE0-D3(BJ)": 0.11}, "r²SCAN+rVV10": {"zero-point_energies_to_add_eV": {"before the top": 0.05, "top": -0.02, "products": 0.15}, "top's_imaginary_wavenumber_with_the_rest_of_the_film_held_per_cm": 215, "bare_film": {"M's_neighbours_Å": "N 1.66, N 1.78, N 1.79, N 1.87", "X's_neighbours_Å": "Si 1.75, Si 1.78, Si 1.78", "angles_at_X_from_M_degrees": [116, 125], "distances_Å": {"M–X": 1.78}, "Bader_charges": {"M": 3.06, "X": -2.3}, "gap_at_Γ_eV": {"r²SCAN+rVV10": 3.24, "PBE0-D3(BJ)": 4.89}}, "before the top": {"distances_Å": {"M–X": 1.78, "M–Y": 2.9, "Y–H": 1.04, "X–H": 3.28}, "Bader_charges": {"M": 3.06, "X": -2.29, "Y": -0.81, "H": 0.67}, "Y's_neighbours_Å": "H 1.04", "gap_at_Γ_eV": {"r²SCAN+rVV10": 3.15, "PBE0-D3(BJ)": 4.8}}, "top": {"distances_Å": {"M–X": 1.85, "M–Y": 2.72, "Y–H": 1.2, "X–H": 1.23}, "Bader_charges": {"M": 3.05, "X": -2.18, "Y": -0.8, "H": 0.6}, "gap_at_Γ_eV": {"r²SCAN+rVV10": 3.42, "PBE0-D3(BJ)": 5.08}}, "products": {"distances_Å": {"M–X": 2.08, "M–Y": 1.73, "Y–H": 1.94, "X–H": 1.03}, "Bader_charges": {"M": 3.11, "X": -1.98, "Y": -0.88, "H": 0.44}, "Y's_neighbours_Å": "Si 1.73", "gap_at_Γ_eV": {"r²SCAN+rVV10": 2.99, "PBE0-D3(BJ)": 4.63}}, "atoms_about_M_at_the_top_Å": "Si(M) 0.00 0.00 0.00; N -1.19 1.05 -0.45; N 0.95 0.53 1.40; N -0.70 -1.61 0.59; N(X) 0.74 -0.37 -1.66; H(H) 1.66 -0.94 -1.06; Si -2.48 0.91 0.54; F(Y) 2.55 -0.90 -0.27; Si -1.98 -1.94 -0.50; Si -0.22 0.94 2.65; N -1.83 0.49 2.18; Si -0.42 -1.03 -2.92; Si 2.43 1.51 1.45; Si 1.90 0.72 -2.52; N -1.33 -2.23 -2.08; N -1.19 0.29 -3.71; N 2.18 -3.16 1.47; N 1.04 1.66 -3.75; N 2.99 -0.54 -2.96; N 4.06 1.08 0.90; N 3.24 -3.27 -1.01; Si 3.50 -2.23 -2.37; Si 4.48 -0.46 1.65; Si 3.66 -3.28 0.61; N 4.83 -2.05 1.04", "rates": {"25 °C": {"free_energy_of_reaction_eV": 0.13}, "400 °C": {"free_energy_of_reaction_eV": 0.72}, "900 °C": {"free_energy_of_reaction_eV": 1.5}}}}], "run_times": ["r²SCAN+rVV10 relaxation of the film alone, in VASP, 3 runs (112 atoms): 123 to 144 s each on 16 vCPUs (AMD EPYC).", "a search for the reaction's paths with the learned potential PET-MAD and D3(BJ), 3 runs (114 atoms): 2,567 to 3,514 s each on 32 vCPUs (AMD EPYC).", "r²SCAN+rVV10 search for the saddle and its two sides, in VASP, with the learned potential PET-MAD choosing the steps, 3 runs (114 atoms): 814 to 2,366 s each on 16 vCPUs (AMD EPYC, Intel Xeon).", "r²SCAN+rVV10 relaxation of the products, in VASP, with the learned potential PET-MAD choosing the steps, 7 runs (114 atoms): 133 to 288 s each on 16 vCPUs (AMD EPYC).", "single points in r²SCAN+rVV10, then rev-vdW-DF2, then r²SCAN, then PBE0-D3(BJ), in VASP, 15 runs (2 to 114 atoms): 238 to 1,142 s each on 16 vCPUs (AMD EPYC, Intel Xeon).", "r²SCAN+rVV10 vibrations of the reacting atoms, by finite differences, in VASP, 18 runs (112 to 114 atoms): 364 to 1,137 s each on 16 vCPUs (AMD EPYC, Intel Xeon).", "r²SCAN+rVV10 single points with no spin, opposed spins and as a triplet, in VASP, 9 runs (114 atoms): 349 to 851 s each on 16 vCPUs (AMD EPYC, Intel Xeon).", "r²SCAN+rVV10 relaxation of the film once the gas is taken out, in VASP, with the learned potential PET-MAD choosing the steps, 7 runs (112 atoms): 155 to 297 s each on 16 vCPUs (AMD EPYC, Intel Xeon).", "r²SCAN+rVV10 relaxation and vibrations of the free gas, in VASP (2 atoms): 341 s on 16 vCPUs (Intel Xeon)."]}